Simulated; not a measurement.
{"formula": "RbHfF5", "space_group": "Cmce", "property": "point defect", "of": {"defect": "Cr on Hf's site"}, "method": {"name": "r²SCAN supercell at one k-point, searched from several starting structures in PBEsol, corrected for its size, and set against HSE06's band edges", "program": "VASP 6.6.1, with our DFT code for the band edges and the permittivity, and pydefect 0.10.1 for the correction", "known_error": "Twenty-nine levels of Ti to Cu, nearly all in tetrahedral semiconductors, were 0.2 eV from measured ones on average, but both in gaps of over 3.5 eV were 0.8 too high; formation energies were 0.5 eV off for Schottky and Frenkel pairs, nearly all in halides, and a like calculation of neutral oxygen vacancies was 0.8 eV off."}, "notes": ["Charges from +2 to −4 were calculated, in a supercell of 84 atoms whose images lie 11.1 Å apart. There, at one mean-value k-point, away from Γ, VASP relaxed 51 defect structures with PBEsol, and then, with r²SCAN, the best at each charge that the defect held. A relaxation stops, often at its first step in the second functional, once it is predicted to gain under 4 meV more in the first or 8 meV in the second, and that gain is counted. One that runs out of steps may have up to 50 meV left. The size correction (after Kumagai and Oba) uses a static permittivity of 6.3 to 9.2 by axis.", "The band edges are HSE06's, by our DFT code, 9.1 eV apart. Aligned by the mean electrostatic potential, HSE06's valence-band top lies 1.06 eV below r²SCAN's, and its conduction-band bottom 0.60 eV above r²SCAN's, whose gap is 7.46 eV with the supercell's settings. These values leave out spin–orbit coupling, which narrows the ground state's gap by 0.03 eV. Unless it is said below, a deep level stays put while those edges move, so its depth changes by that edge's shift.", "Only the nearest neighbours are listed, so longer bonds may be left out.", "The remaining notes are on the crystal's structure and ground state.", "The gap of a halide in r²SCAN is typically 25 to 35% too narrow, by our tests."], "caution": "Some of these results are doubtful; see the notes after them.", "structure": {"cell": {"a": 13.326, "b": 7.921, "c": 7.917}, "sites": [["Rb", "8d", 0.2033, 0, 0], ["Hf", "8f", 0, 0.1621, 0.3385], ["F", "8d", 0.4121, 0, 0], ["F", "8f", 0, 0.063, 0.7907], ["F", "8f", 0, 0.2096, 0.0643], ["F", "16g", 0.1443, 0.2142, 0.2895]], "relaxed_in": "r²SCAN", "starting_structure": "a measured one from the Crystallography Open Database"}, "values": {"stable_charges": null, "transition_levels": null}, "ground_state": {"method": "r²SCAN", "program": "our DFT code", "energy_above_hull_meV_per_atom": 0, "magnetic_order": "none"}, "notes_on_the_results": {"notes": ["The defect's levels aren't settled, since at a charge of −4 a run didn't finish or didn't settle.", "The study goes on without counting those runs of the defect, so none of the numbers below is settled. That leaves no calculated state at a charge of −4, though one there may be stable. It may lie far lower, so any formation energy below may be far too high, and any charge beyond those that were calculated is a guess. As the Fermi level rises through the gap, the defect's charge goes from +2 to +1, then 0, then −1, then −2. (+2/+1) lies 0.61 eV above the valence-band top and 8.50 eV below the conduction-band bottom. (+1/0) lies 1.75 eV above the valence-band top and 7.36 eV below the conduction-band bottom. (0/−1) lies 3.89 eV above the valence-band top and 5.23 eV below the conduction-band bottom. (−1/−2) lies 7.28 eV above the valence-band top and 1.84 eV below the conduction-band bottom.", "At a charge of +2, it has 8 F at 1.73 to 2.22 Å, where Hf had 8 F at 2.00 to 2.21 Å. At a charge of +1, with one unpaired electron and 86% of the atoms' spin on one Cr, it has 6 F at 1.72 to 1.88 Å, where Hf had 8 F at 2.00 to 2.21 Å (of which 2 F are now 2.57 to 2.63 Å away), and lies 0.3 Å off the site. At a charge of 0, with two unpaired electrons and 93% of the atoms' spin on one Cr, it has 6 F at 1.77 to 1.90 Å, where Hf had 8 F at 2.00 to 2.21 Å (of which 2 F are now 2.68 to 2.74 Å away), and lies 0.4 Å off the site. At a charge of −1, with three unpaired electrons and 96% of the atoms' spin on one Cr, it has 6 F at 1.89 to 1.96 Å, where Hf had 8 F at 2.00 to 2.21 Å (of which 2 F are now 2.85 Å away), and lies 0.5 Å off the site. At a charge of −2, with four unpaired electrons and 97% of the atoms' spin on one Cr, it has 6 F at 1.98 to 2.27 Å, where Hf had 8 F at 2.00 to 2.21 Å (of which 2 F are now 2.47 Å away).", "Formation energy, not settled: 0.82 eV with the Fermi level in mid-gap (−0.88 eV at the valence-band top and −5.58 eV at the conduction-band bottom), under the conditions of growth that favour the defect most, with chemical potentials, counted from the elements at 0 K, of −7.58 eV for Cr and −13.95 eV for Hf, in equilibrium with solid RbCrF₅ from the Materials Project. Where the energy is below zero, the defect would form until it had moved the Fermi level.", "At a charge of 0 the defect can capture an electron from the conduction-band bottom, which frees 5.23 eV. Its luminescence isn't settled, since its levels aren't, so these numbers are only for information. The atoms then move, by 3.5 amu^½ Å in mass-weighted distance, and give 1.54 eV to phonons, so the emission peaks at 3.69 eV. Of that relaxation, 0.56 eV is the correction for the cell's size, mostly for the ions' polarisation beyond it. The motion and its forces are only those within the cell. By the forces that set off that motion, the phonons' mean energy is 68 meV, and so the Huang–Rhys factor is 23. That makes the band 0.76 eV wide at half its height in the cold, and 0.82 eV at 300 K. The two states' parabolas cross 2.2 eV up, which is the classical barrier to capture without light. Any error in HSE06's gap passes into these energies.", "At a charge of +2, 0, −2, −3 and −4 at least one starting structure didn't settle, or rearranged the whole cell, and is left out. Where Cr has a partly filled d or f shell, its levels are less sure, since r²SCAN misplaces such a shell.", "The remaining notes are on the crystal's structure and ground state.", "The crystal's relaxation began in space group P2_1/c with 28 atoms in the primitive cell, and ended within 0.03 Å of the higher symmetry of space group Cmce."]}, "run_times": {"this_property": ["Our DFT code, r²SCAN single point (28 atoms, 3×3×3 k-mesh): 22 s on 4 vCPUs (Intel Xeon).", "Our DFT code, r²SCAN single point (28 atoms, 90 k-points): 8 s on 16 vCPUs (AMD EPYC).", "Our DFT code, HSE06 single point with band energies (28 atoms, 20 k-points, bands at 3 k-points): 3.7 min on 16 vCPUs (AMD EPYC).", "Our DFT code, r²SCAN single point with band energies (28 atoms, 48 k-points, bands at 4 k-points): 14 s on 16 vCPUs (Intel Xeon).", "Our DFT code, r²SCAN DFPT Γ-point phonons, permittivity and Born charges with their ground state (28 atoms, 3×3×3 k-mesh, further k-points of its own for the field's response): 77 s on 16 vCPUs (AMD EPYC).", "pydefect, finite-size charge corrections, 34 runs: 2 to 4 s each on 4 vCPUs, summing to 84 s.", "Its runs, timed or not, include those on the perfect crystal, and any on an element, but not those behind its hull of competing phases."]}}